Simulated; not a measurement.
{"formula": "Ag2CoPdF6", "space_group": "P-1", "property": "band gap and magnetic moments under pressure", "method": {"name": "r²SCAN+U (U = 2.3 eV on Co), from cells of slightly less and more volume with the shape and atoms relaxed, at 0 K", "program": "dft", "known_error": "In our tests of r²SCAN on nine mostly stiff crystals without moments, the gap's dE/d ln V was on average 1.0 eV from the measured one and its dE/dP 7 meV per GPa, though a soft crystal's error per GPa can be many times that, and those tests say nothing of a magnet's slopes."}, "notes": ["The remaining notes are on the crystal's structure and ground state.", "In our tests on five chlorides and bromides, the gap in r²SCAN with a U was up to 1.5 eV too narrow. We have tested no fluoride, whose gap may be several eV too narrow.", "r²SCAN+U can choose the wrong magnetic order, or give one to a crystal that really has none."], "caution": "Some of these results are doubtful; see the notes after them.", "structure": {"cell": {"a": 4.713, "b": 5.476, "c": 5.884, "alpha": 64.19, "beta": 76.5, "gamma": 88.91}, "sites": [["Ag", "2i", 0.2644, 0.7221, 0.5363], ["Co", "1a", 0, 0, 0], ["Pd", "1e", 0.5, 0.5, 0], ["F", "2i", 0.1347, 0.6079, 0.1623], ["F", "2i", 0.2366, 0.1265, 0.6356], ["F", "2i", 0.3029, 0.1384, 0.1171]], "relaxed_in": "r²SCAN+U (U = 2.3 eV on Co)", "starting_structure": "a calculated one from the Alexandria database"}, "values": {"gap_slope_with_pressure_meV_per_GPa": -19.1, "gap_slope_with_log_volume_eV": 0.96, "least_direct_gap_slope_with_log_volume_eV": 0.97, "log_moment_slope_with_log_volume": -0.02, "hydrostatic_bulk_modulus_GPa": 50.2}, "ground_state": {"method": "r²SCAN+U", "program": "dft", "energy_above_hull_meV_per_atom": 21, "band_gap_eV": 1.45, "magnetic_order": "antiferromagnetic", "kind_of_order_is_decided_in_this_method": false}, "notes_on_the_results": {"notes": ["With 2% less and more volume (steps of 0.02 in ln V), and the shape and atoms relaxed, in the same magnetic order, the pressure changes by +1.07 and −0.94 GPa, which is a bulk modulus of 50.2 GPa. Each 1% of volume changes a by 0.21%, b by 0.43% and c by 0.56%, and the angles too.", "The r²SCAN+U gap changes by −16 meV when squeezed and by +22 meV when stretched, so dE/d ln V is 0.96 eV and dE/dP is −19.1 meV per GPa.", "The least direct gap changes by −17 meV when squeezed and by +22 meV when stretched, so its dE/d ln V is 0.97 eV and its dE/dP is −19.3 meV per GPa.", "The integral of the spin density's size, which is 0.31 μB per atom, changes by +0.03% when squeezed and by −0.04% when stretched, so d ln m/d ln V is −0.02.", "A slope of under 1 eV in the volume is within the method's error, so even its sign is unsure.", "The remaining notes are on the crystal's structure and ground state.", "The magnetic order is undecided, since the lowest states are too close to rank with confidence."]}, "run_times": {"this_property": ["r²SCAN+U relaxation in a fixed cell, 11 runs (20 atoms, 144 k-points, spin-polarised): from 75 s (3 steps) to 2.9 min (6 steps) on 16 vCPUs, summing to 24 min.", "r²SCAN+U single point with band energies, 3 runs (20 atoms, 144 k-points, bands at 58 k-points, spin-polarised): 41 to 57 s each on 16 vCPUs (AMD EPYC), summing to 2.5 min.", "Together these used 7.1 vCPU-hours."]}}